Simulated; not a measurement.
{"formula": "SrCaNF", "space_group": "R3m", "property": "self-trapping of a carrier as a small polaron", "of": {"carrier": "electron"}, "method": {"name": "r²SCAN supercell at one k-point, searched from several distortions in PBEsol, with the carrier's self-interaction avoided by taking its energy from an orbital of the distorted, neutral cell and its forces from a run with a twentieth of it, and corrected for the cell's size", "program": "VASP 6.6.1, with our DFT code for the permittivities, and pydefect 0.10.1 for the correction", "known_error": "In 34 cases in oxides and halides, of which only three were free holes, it agreed with measurement on whether a carrier traps itself."}, "notes": ["A starting distortion around a single atom was calculated for Ca and Sr, and for no other element.", "The remaining notes are on the crystal's structure and ground state.", "The gap in r²SCAN is typically 20 to 30% too narrow, by our tests."], "values": {"trapping_energy_eV": 0.0}, "structure": {"cell": {"a": 3.644, "c": 17.791}, "sites": [["Sr", "3a", 0, 0, 0], ["Ca", "3a", 0, 0, 0.4805], ["N", "3a", 0, 0, 0.7462], ["F", "3a", 0, 0, 0.2378]], "relaxed_in": "r²SCAN", "starting_structure": "a calculated one from the Open Quantum Materials Database"}, "ground_state": {"method": "r²SCAN", "program": "our DFT code", "energy_above_hull_meV_per_atom": 21, "magnetic_order": "none"}, "notes_on_the_results": {"notes": ["The supercell has 48 atoms, and its images lie 9.6 Å apart. In that cell, at one mean-value k-point, away from Γ, VASP relaxed three starting distortions with PBEsol, in which none bound the electron, and then the likeliest of them with r²SCAN. In r²SCAN, at that k-point, the undistorted cell's lowest empty orbital is 29% on Sr, 25% on N, 25% on Ca and 20% on F, counting only what lies within spheres about the atoms, which would miss much of it if it is s-like.", "No self-trapped electron was found. Held on and around one Ca (one with 3 F and 3 N neighbours), it costs 0.01 eV more than a free electron at the conduction-band bottom, and is on the verge of spreading out. So the trapping energy is given as 0, though that cost is within this method's error. A large polaron, wider than the cell, isn't ruled out."]}, "run_times": {"this_property": ["Our DFT code, r²SCAN single point (4 atoms, 196 k-points): 6 s on 4 vCPUs (Intel Xeon).", "Our DFT code, r²SCAN DFPT Γ-point phonons, permittivity and Born charges with their ground state (4 atoms, 242 k-points, further k-points of its own for the field's response): 27 s on 4 vCPUs (Intel Xeon).", "pydefect, finite-size charge corrections: 2 s on 4 vCPUs (AMD EPYC)."]}}